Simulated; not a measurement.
{"formula": "C18H15NO5", "space_group": "Cc", "property": "Bader charges", "method": {"name": "r²SCAN+rVV10, with Bader's analysis of the density", "program": "our DFT code", "known_error": "In our tests on over 100 crystals, our DFT code's and VASP's mean charges of an element differed by 0.01 e in the median, and by about 0.3 e at most, in perchlorates, where our DFT code's match a calculation with all the electrons."}, "notes": ["Sites are numbered by element in the order of the structure's list, and are given only where an element's atoms differ by 0.05 e or more.", "A Bader charge is not an oxidation state: in a salt it's usually smaller, and in an alloy it also counts how the atoms share the space.", "Our own script averages the atoms' charges, and gives any maximum of the density on a bond between two like atoms of a non-metal or metalloid to those atoms.", "The remaining notes are on the crystal's structure and ground state.", "In a crystal of molecules, the gap in r²SCAN+rVV10 was typically 35 to 45% narrower than by G₀W₀ in our tests."], "structure": {"cell": {"a": 12.568, "b": 12.665, "c": 9.694, "beta": 102.78}, "sites": [["C", "4a", 0, -0.0103, 0], ["C", "4a", 0.0249, 0.4805, 0.5346], ["C", "4a", 0.0353, 0.0766, 0.0861], ["C", "4a", 0.1137, 0.2944, 0.7187], ["C", "4a", 0.1163, 0.2907, 0.4593], ["C", "4a", 0.1442, 0.4618, 0.5872], ["C", "4a", 0.1657, 0.3422, 0.6027], ["C", "4a", 0.3031, -0.0099, 0.9221], ["C", "4a", 0.3134, 0.4742, 0.5125], ["C", "4a", 0.335, 0.2545, 0.1957], ["C", "4a", 0.3497, 0.3853, 0.5951], ["C", "4a", 0.361, 0.0831, 0.5169], ["C", "4a", 0.3551, 0.0782, 0.8823], ["C", "4a", 0.3898, 0.4643, 0.9637], ["C", "4a", 0.4506, 0.288, 0.2573], ["C", "4a", 0.4597, 0.3607, 0.6331], ["C", "4a", 0.4715, 0.0677, 0.5736], ["C", "4a", 0.4656, 0.0904, 0.9383], ["H", "4a", 0.0578, 0.0593, 0.4615], ["H", "4a", 0.1212, 0.0966, 0.1161], ["H", "4a", 0.1744, 0.4991, 0.691], ["H", "4a", 0.1837, 0.4283, 0.9463], ["H", "4a", 0.217, 0.0222, 0.3778], ["H", "4a", 0.282, 0.2869, 0.2603], ["H", "4a", 0.3199, 0.1521, 0.5451], ["H", "4a", 0.3122, 0.1369, 0.8095], ["H", "4a", 0.3075, 0.2824, 0.0872], ["H", "4a", 0.3274, 0.1686, 0.1967], ["H", "4a", 0.3615, 0.3956, 0.8991], ["H", "4a", 0.4609, 0.3735, 0.2589], ["H", "4a", 0.4824, 0.2567, 0.3629], ["H", "4a", 0.4852, 0.2937, 0.7014], ["H", "4a", 0.5175, 0.1236, 0.6483], ["O", "4a", 0.0165, 0.3242, 0.3905], ["O", "4a", 0.0181, 0.2524, 0.6634], ["O", "4a", 0.1578, 0.298, 0.8429], ["O", "4a", 0.1605, 0.2223, 0.4071], ["O", "4a", 0.2781, 0.3201, 0.6451], ["N", "4a", 0.2022, 0.4969, 0.481]], "relaxed_in": "r²SCAN+rVV10", "starting_structure": "a measured one from the Crystallography Open Database"}, "values": {"mean_charges_e": {"C": 0.32, "H": 0.09, "O": -1.18, "N": -1.21}, "charges_of_unlike_sites_e": {"C1": -0.03, "C2": 0.0, "C3": -0.03, "C4": 1.72, "C5": 1.66, "C6": 0.39, "C7": 0.54, "C8": -0.02, "C9": 0.4, "C10": -0.01, "C11": 0.42, "C12": -0.02, "C13": 0.02, "C14": -0.03, "C15": 0.38, "C16": -0.01, "C17": -0.03, "C18": 0.4, "H1": 0.06, "H2": 0.05, "H3": 0.06, "H4": 0.46, "H5": 0.07, "H6": 0.05, "H7": 0.1, "H8": 0.09, "H9": 0.03, "H10": 0.03, "H11": 0.07, "H12": 0.07, "H13": 0.08, "H14": 0.09, "H15": 0.07, "O1": -1.18, "O2": -1.15, "O3": -1.22, "O4": -1.2, "O5": -1.14}, "mean_basin_volumes_Å3": {"C": 9.6, "H": 6.5, "O": 15.2, "N": 13.8}}, "ground_state": {"method": "r²SCAN+rVV10", "program": "our DFT code", "energy_above_hull_meV_per_atom": 234, "magnetic_order": "none"}, "notes_on_the_results": {"notes": ["The basins leave out 4% of the cell, where the density is under 0.001 electrons per bohr³.", "The remaining notes are on the crystal's structure and ground state.", "Its volume ends 7% smaller than in the measured structure from which it began. The calculation leaves out thermal and zero-point expansion."]}, "run_times": {"this_property": ["Our DFT code, r²SCAN+rVV10 single point with Bader charges (78 atoms, 54 k-points): 31 s on 16 vCPUs (AMD EPYC)."]}}